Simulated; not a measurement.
{"formula": "FeIr", "space_group": "C2/m", "property": "electric field gradients and quadrupole couplings", "method": {"name": "r²SCAN", "program": "dft", "known_error": "These runs use the DFT code's usual PAW data, as the ground state did."}, "notes": ["The gradients are for atoms at rest. Vzz is the tensor's principal value of largest size. A coupling is the size of eQVzz/h, for the isotope's tabulated quadrupole moment Q (Stone, IAEA, INDC(NDS)-0833, 2021).", "Spin–orbit coupling is left out, which can move the gradients at and beside Ir. In our tests it moved some heavy elements' by next to nothing, and Bi's in Bi₂Se₃ by over half.", "The gradients are those of the magnetic state, whose order, uneven filling of the orbitals or slight distortion can give a site a gradient or an asymmetry that the structure's symmetry forbids. Where it makes a site's atoms differ, the largest is given. An NQR line leaves out the hyperfine field of that order, which would split it.", "The remaining notes are on the crystal's structure and ground state.", "r²SCAN puts the magnetic metals Cr, Fe and Co too low in energy beside many of their compounds, so one that has been made can seem unstable, most of all where that element is among its competing phases.", "r²SCAN can give a metal moments that are too large, or that the real one lacks, and can choose the wrong order."], "caution": "Some of these results are doubtful; see the notes after them.", "values": {"sites": {"Fe": {"Vzz_1e21_V_per_m2": 3.55, "asymmetry": 0.5}, "Ir": {"Vzz_1e21_V_per_m2": -5.04, "asymmetry": 0.08, "Vzz_axis": "along b (towards a neighbouring Ir)", "isotope": "191Ir", "quadrupole_coupling_size_MHz": 99.5, "highest_NQR_line_MHz": 49.8}}}, "structure": {"cell": {"a": 9.981, "b": 2.718, "c": 4.493, "beta": 119.12}, "sites": [["Fe", "4i", 0.121, 0, 0.4504], ["Ir", "4i", 0.3729, 0, 0.0384]], "relaxed_in": "r²SCAN", "starting_structure": "a calculated one from the Alexandria database"}, "ground_state": {"method": "r²SCAN", "program": "dft", "energy_above_hull_meV_per_atom": 79, "magnetic_order": "antiferromagnetic"}, "notes_on_the_results": {"notes": ["By Löwdin's projections in the DFT code, Ir's d orbitals hold 8.03 electrons, and dxy + dx²−y² − (dxz + dyz)/2 − dz² is +0.07, with z along the axis of Vzz. These counts move charge from anions to cations, so they compare only between sites with like neighbours, and to about 0.03 electron. A positive imbalance makes Vzz more positive, but uneven p orbitals, which aren't counted, often outweigh it.", "The gradient at Ir is less sure than the known error says.", "At Fe, a coarser mesh of k-points may change the gradient by up to a quarter, or by 0.04 × 10²¹ V/m² where it is small.", "The remaining notes are on the crystal's structure and ground state.", "The crystal lies 79 meV per atom above another structure of this formula, one built by analogy with a form of FeRh, in space group Pm-3m."]}, "run_times": {"this_property": ["r²SCAN single point with electric field gradients (8 atoms, 3,900 k-points, spin-polarised): 55 s on 16 vCPUs (AMD EPYC).", "r²SCAN single point with electric field gradients on a coarser k-mesh as a check (8 atoms, 1,800 k-points, spin-polarised): 88 s on 16 vCPUs (Intel Xeon).", "r²SCAN single point (8 atoms, 800 k-points, spin-polarised): 31 s on 16 vCPUs (AMD EPYC).", "Together these used 46 vCPU-minutes."]}}